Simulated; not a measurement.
{"formula": "Zr5Ga", "space_group": "P4/mmm", "property": "Bader charges", "method": {"name": "r²SCAN, with Bader's analysis of an all-electron density by linearised augmented plane waves (LAPW), on the structure that was relaxed by PAW", "program": "The DFT code, after a first analysis in the DFT code", "known_error": "LAPW is used since a first analysis by PAW showed a very flat density between the atoms. There a small change of the density can create, remove or multiply the electrons outside the atoms, and the DFT code warns that even a small error or strain can change an atom's charge by over 1 e. We give no figure for LAPW's own error, and these values are for one functional, one volume and one k-mesh, and for its default basis. A larger basis can still change or remove a faint maximum."}, "notes": ["Sites are numbered by element in the order of the structure's list, and are given only where an element's atoms differ by 0.05 e or more.", "A Bader charge is not an oxidation state: in a salt it's usually smaller, and in an alloy it also counts how the atoms share the space.", "Our own script averages the atoms' charges, and gives any maximum of the density on a bond between two like atoms of a non-metal or metalloid to those atoms.", "Electrons between the atoms, as in an electride, count as an atom's unless the density has a maximum there."], "caution": "The crystal's structure or ground state is in some doubt; see the notes after the results.", "structure": {"cell": {"a": 3.196, "c": 12.864}, "sites": [["Zr", "1a", 0, 0, 0], ["Zr", "2g", 0, 0, 0.3542], ["Zr", "2h", 0.5, 0.5, 0.1763], ["Ga", "1d", 0.5, 0.5, 0.5]], "relaxed_in": "r²SCAN", "starting_structure": "a calculated one from the Alexandria database"}, "values": {"mean_charges_e": {"Zr": 0.25, "Ga": -1.22}, "charges_of_unlike_sites_e": {"Zr1": -0.03, "Zr2": 0.47, "Zr3": 0.18}, "mean_basin_volumes_Å3": {"Zr": 21.7, "Ga": 22.5}, "electrons_outside_the_atoms_per_formula_unit": 0.05}, "ground_state": {"method": "r²SCAN", "program": "dft", "energy_above_hull_meV_per_atom": 115, "magnetic_order": "none"}, "notes_on_the_results": {"notes": ["The density has maxima away from the nuclei, whose 0.05 electrons per formula unit belong to no atom.", "Those maxima are faint: on the way to a nearby nucleus the density falls by at most 0.0086%. The charges of a formula unit's atoms add up to the electrons outside the atoms, and so depend on them too.", "A run by PAW on the same build, with a cutoff of 700 eV, has 0.04 electrons per formula unit outside the atoms, and the same charges within 0.01 e.", "The remaining notes are on the crystal's structure and ground state.", "Another structure of this formula, one from Alexandria in space group Cmmm, lies 45 meV per atom below the crystal."]}, "run_times": {"this_property": ["r²SCAN single point with Bader charges (6 atoms, 676 k-points): 41 s on 4 vCPUs (Intel Xeon).", "r²SCAN all-electron LAPW single point with Bader charges (6 atoms, 676 k-points): 3.0 min on 4 vCPUs (Intel Xeon).", "r²SCAN single point with Bader charges (6 atoms, 676 k-points, 700 eV cutoff): 17 s on 4 vCPUs (Intel Xeon).", "Together these used 16 vCPU-minutes."]}}